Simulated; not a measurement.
{"formula": "Sc2VRu5B2", "space_group": "P4/mbm", "property": "optical response and colour of a metal", "method": {"name": "r²SCAN", "program": "dft", "known_error": "In our tests on 21 metals, its reflectance near 633 nm missed the measured one by 4 percentage points in the median, but by 19 to 28 in copper, TiN and AuAl₂, and in an earlier test by 38 in VN."}, "notes": ["The spectrum is that of independent particles, without local fields or spin–orbit coupling. The free electrons' damping isn't calculated, but taken as 0.1 eV. The transitions between bands are smeared by 0.1 eV, and their lifetimes, which would smooth peaks and dips, are left out.", "A reflectance is a flat surface's at normal incidence, and the colour is that of its mirror reflection in daylight. They and ε are means over polarisations. The film is free-standing and has that mean ε, and the sunlight is AM1.5G. The sphere is far smaller than the wavelength, and a value for a range is a mean over photon energy.", "The lowest plasmon is taken as the first energy at which ε₁ rises through zero with an ε₂ under 2, or under 5 if that zero is sharp. The strongest peak of energy loss can lie far higher. Over 8 eV ε₁ often grazes zero, so the plasmon can be many eV wide, and another zero could have counted. Its energy hasn't been tested against measurement."], "values": {"unscreened_plasma_energy_of_free_electrons_eV": 3.82, "least_unscreened_plasma_energy_over_polarisations_eV": 2.71, "polarisation_of_plasmon_and_onset": "along c", "lowest_plasmon_eV": 14.06, "interband_onset_eV": null, "reflectance_percent": {"450 nm": 55, "550 nm": 56, "633 nm": 56, "650 nm": 55}, "permittivity_at_633_nm": {"ε1": 13, "ε2": 30}, "interband_ε2": {"0.5 eV": 54, "0.75 eV": 47, "1 eV": 32, "1.25 eV": 22, "1.5 eV": 21, "2 eV": 30, "3 eV": 23, "5 eV": 11}, "colour_CIELAB": {"L*": 80, "a*": -1, "b*": 1, "C*": 1}, "sunlight_absorbed_by_an_opaque_piece_percent": 43, "daylight_through_a_10_nm_film_percent": 14, "width_of_hyperbolic_range_eV": 0.0, "absorption_of_a_small_sphere_in_water_um2_per_um3": {"400 to 700 nm": 9.0, "700 to 1350 nm": 4.8}, "mean_interband_ε2_from_800_to_2500_nm": 34}, "structure": {"cell": {"a": 9.302, "c": 3.001}, "sites": [["Sc", "4g", 0.1741, 0.6741, 0], ["V", "2a", 0, 0, 0], ["Ru", "2c", 0, 0.5, 0.5], ["Ru", "8j", 0.071, 0.2115, 0.5], ["B", "4g", 0.3763, 0.8763, 0]], "relaxed_in": "r²SCAN", "starting_structure": "a calculated one from the Alexandria database"}, "ground_state": {"method": "r²SCAN", "program": "dft", "energy_above_hull_meV_per_atom": 0, "magnetic_order": "none"}, "notes_on_the_results": {"notes": ["The free electrons' plasma energy is 3.82 eV (2.7 across c and 5.4 along c). The plasmon is given for light polarised along c, where the crystal conducts best. That polarisation's ε₁ first rises through zero at 1.19 eV, but with an ε₂ of 17 that is too damped to count as a plasmon. The lowest zero that is sharp, or has little loss, is the plasmon at 14.06 eV.", "Up to 8 eV, the mean ε₂ of the transitions between bands has a local peak of 30 at 2.1 eV. For light polarised along c, the ε₂ of the transitions between bands is already over 1 at 0.3 eV, the lowest energy that is looked at, so no onset is given. A clear window, in which it stays under 1 just above the plasmon, is looked for only where the plasmon lies under 5 eV.", "At 633 nm, depending on the polarisation, it reflects 56% across c and 54% along c, a contrast of 2 points.", "Between 0.5 and 5 eV, a small sphere of it in water absorbs with its most prominent peak at 1.24 eV, where its cross-section for each volume is 5.7 μm² per μm³ and ε is 2.9 + 15i for the polarisation that absorbs most. By 5 eV that cross-section has risen further, to 47. The sphere's plasmon needs ε₁ near −3.5 and a small ε₂.", "From 0.52 eV to 0.73 eV, ε₁ is negative for one polarisation and positive for another, and that is the widest of several such stretches. But to count as hyperbolic it has to be larger in size than ε₂ in both, and no such range is 0.05 eV wide. Within that stretch it comes nearest at 0.61 eV, where ε is 4.9 + 70i across c and −66 + 34i along c."]}, "run_times": {"this_property": ["r²SCAN single point with independent-particle optics (20 atoms, 224 k-points, 112-point k-mesh for the optics, 286 bands, k·p interpolation between the k-points): 4.2 min on 4 vCPUs (AMD EPYC)."]}}